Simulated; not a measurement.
{"formula": "SnGe4Te4Se", "space_group": "R3m", "property": "surface energy and band edges", "of": {"face": "(0 0 0 1)", "terminations": ["Sn, with Se at 1.44 Å beneath it as cut", "Te, with Ge at 1.46 Å, Te at 3.57 Å, Ge at 5.04 Å, Te at 7.15 Å, Ge at 8.61 Å and Te at 10.74 Å beneath it as cut"]}, "method": {"name": "r²SCAN+rVV10 on a slab", "program": "dft"}, "notes": ["The cut breaks only long contacts, 19.8 Sn–Te (3.37 Å) per nm², for the two new faces together.", "The slab's two sides differ, so its energy and stress are their means, and any pair of numbers is in the order of the terminations.", "The slab is bare and stoichiometric. A learned potential (PET-OMat) chose its cut.", "The values leave out spin–orbit coupling.", "The remaining notes are on the crystal's structure and ground state.", "Without spin–orbit coupling, a narrow gap in r²SCAN+rVV10 of a compound of Sb, Te, Hg or Tl can be too wide as well as too narrow."], "caution": "Some of these results are doubtful; see the notes after them.", "values": {"mean_surface_energy_J_per_m2": null, "ionisation_energy_eV": null, "electron_affinity_eV": null}, "structure": {"cell": {"a": 4.179, "c": 54.037}, "sites": [["Sn", "3a", 0, 0, 0], ["Ge", "3a", 0, 0, 0.1965], ["Ge", "3a", 0, 0, 0.3971], ["Ge", "3a", 0, 0, 0.5959], ["Ge", "3a", 0, 0, 0.7969], ["Te", "3a", 0, 0, 0.0909], ["Te", "3a", 0, 0, 0.2897], ["Te", "3a", 0, 0, 0.4907], ["Te", "3a", 0, 0, 0.8902], ["Se", "3a", 0, 0, 0.6934]], "relaxed_in": "r²SCAN+rVV10", "starting_structure": "a calculated one from the Materials Project", "slab": {"atoms": 20, "thickness_A": 36.0, "surface_cell": {"a": 4.18, "b": 4.18, "gamma": 120.0}}}, "ground_state": {"method": "r²SCAN+rVV10", "program": "dft", "energy_above_hull_meV_per_atom": 33, "magnetic_order": "none"}, "notes_on_the_results": {"notes": ["As cut, the slab seems to have an electric field inside, from a polar cut or from charge that passes between its sides, and it wasn't relaxed. Another termination of this face needn't have one. Such a field tilts a slab's levels, and makes its energy depend on its thickness. So its figures are unreliable, and none is given as a value."], "on_the_method": {"known_error": "None applies, since it gives no value."}}, "run_times": {"this_property": ["The learned potential PET-OMat, first guess at the structure, which DFT may not use (10 atoms): 11 s on 4 vCPUs (AMD EPYC).", "The learned potential PET-OMat, screening and relaxations of candidate slabs, 6 runs (at most 128 atoms): from 24 s (1 face) to 3.1 min (14 faces) on 16 vCPUs, summing to 8.5 min.", "r²SCAN+rVV10 single point, 32 runs: from 12 s (20 atoms, 49 k-points, cell with vacuum) to 9.4 min (120 atoms, 21 k-points, cell with vacuum) on 16 vCPUs, summing to 61 min.", "r²SCAN+rVV10 single point, 6 runs: from 11 s (10 atoms, 98 k-points) to 44 s (10 atoms, 140 k-points) on 4 vCPUs (AMD EPYC), summing to 2.6 min.", "r²SCAN+rVV10 single point with band energies, 2 runs (10 atoms, bands at 1 k-point): 5 s (64 k-points) and 6 s (100 k-points) on 4 vCPUs (AMD EPYC).", "HSE06 single point with band energies (10 atoms, 64 k-points, bands at 6 k-points): 65 s on 16 vCPUs (AMD EPYC).", "Together these used 19 vCPU-hours.", "These runs were for 12 cuts of its faces together."]}}